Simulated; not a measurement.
{"formula": "CaCoSi2O6", "space_group": "C2/c", "property": "magnetic ground state among collinear orders", "method": {"name": "r²SCAN+U (U = 2.3 eV on Co)", "program": "dft", "known_error": "On oxides and halides with a U in our tests, it told rightly whether a magnet has a net moment or is an antiferromagnet in 158 of 184, missed measured ordered moments by 0.3 μB on average, and gave an order to 10 of 11 that really have none."}, "notes": ["The moments are spins alone, and a site's is that within a sphere whose radius is about 0.4 of its atom's shortest bond.", "A label such as O1 counts that element's sites, in the structure's order.", "In our tests on oxides, the gap in r²SCAN with a U missed measured ones by 0.5 eV on average, and was about as often too wide as too narrow."], "caution": "Some of these results are doubtful; see the notes after them.", "structure": {"cell": {"a": 9.813, "b": 8.95, "c": 5.263, "beta": 105.63}, "sites": [["Ca", "4e", 0, 0.2016, 0.25], ["Co", "4e", 0, 0.5927, 0.25], ["Si", "8f", 0.213, 0.0927, 0.768], ["O", "8f", 0.1173, 0.4107, 0.1469], ["O", "8f", 0.1387, 0.249, 0.6765], ["O", "8f", 0.1497, 0.0186, 0.0041]], "relaxed_in": "r²SCAN+U (U = 2.3 eV on Co)", "starting_structure": "a measured one from the Crystallography Open Database"}, "values": {"magnetic_order": "antiferromagnetic", "kind_of_order_is_decided_in_this_method": true, "net_moment_μB_per_formula_unit": 0.0, "site_moments_μB": {"Co": [2.63, -2.63], "O1": [0.05, -0.05]}, "list_of_orders": [{"order": "the ground state's order (spins opposed in none of the Co–Co pairs at 3.11 Å and all at 5.65 Å)", "energy_meV_per_magnetic_atom": -2.0}, {"order": "spins opposed in none of the Co–Co pairs at 3.11 Å and half at 5.65 Å", "energy_meV_per_magnetic_atom": -1.0}, {"order": "parallel spins", "energy_meV_per_magnetic_atom": 0}, {"order": "spins opposed in half of the Co–Co pairs at 3.11 Å and half at 5.65 Å", "energy_meV_per_magnetic_atom": 1.2}, {"order": "spins opposed in all of the Co–Co pairs at 3.11 Å and none at 5.65 Å", "energy_meV_per_magnetic_atom": 4.1}]}, "measured": ["The measured magnetic order is antiferromagnetic (quoted by Henderson et al., 2012).", "The measured ordered moment of its Co atoms is 3.3 ± 0.15 μB, by neutron diffraction, on a powder (quoted by Redhammer et al., Journal of Solid State Chemistry, 2008).", "A real order can be non-collinear, or repeat over a longer distance than any of the few arrangements that are calculated.", "An ordered moment that is measured by neutrons includes the orbital part, and in an antiferromagnet is lowered by zero-point fluctuations of the spins, while a calculated one is the spin within a sphere."], "ground_state": {"method": "r²SCAN+U", "program": "dft", "energy_above_hull_meV_per_atom": 0}, "notes_on_the_results": {"notes": ["By their coarse meshes of k-points, the list's energies can be several meV off.", "Spins are parallel out to 5.26 Å, and opposed in all of the Co–Co pairs at 5.65 Å and in all at 6.64 Å. The spins form alternating (100) layers, 4.7 Å apart.", "This is the lowest state found from 11 collinear starts. The list's distances and energies, per Co, are from rougher runs with fewer k-points, on the structure relaxed from parallel spins. With the full k-points, and relaxed only where that promised a gain, this state lies 1.9 meV per Co below parallel spins. The list leaves out further states, from +1.2 up.", "The electrons with a U may settle in several states, and this is the lowest that a search found in this cell."]}}